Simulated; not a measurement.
{"series": "Nb on Ga's site in GaN, at each charge, as a scatterer of heat", "what_changes": "the charge", "about": "These values are gathered from the members' own records, and the series may have further members that aren't given here. A pair of members is compared in the methods that have both. The methods disagree on it if two put it in opposite orders, each by more than any stated margin, and it's otherwise too close to tell if one is within that margin. Signs are counted likewise. A percentage is null where the mean size is within the margin. Agreement between methods doesn't show that they're right.", "quantities": [{"quantity": "the thermal resistivity that 1e20 defects per cm³ add at 300 K, in m K/kW", "methods_and_checks": ["Each value is from VASP's force constants in that method, our T-matrix for one defect, and phono3py's Boltzmann equation, with our own sum over the three lowest branches. HSE06 and PBEsol take part of their force constants from r²SCAN, so the three aren't independent. Scattering by free carriers is left out, and for dopants that give them the measured added resistivity is typically four times r²SCAN's. For other impurities r²SCAN's is typically off by a factor of 1.6, either way. Both missed our pass mark of 1.5. Defects nearly always lower the conductivity, so the tally of signs says little here."], "members": [{"member": "a charge of +2", "r²SCAN": 2.4, "HSE06": 2.35, "PBEsol": 2.6}, {"member": "a charge of +1", "r²SCAN": 5.72, "HSE06": 5.42, "PBEsol": 5.36}], "agreement": {"all methods": {"on_each_member's_sign": {"agree": 2, "disagree": 0}, "on_each_pair's_order": {"agree": 1, "disagree": 0}}, "HSE06 against r²SCAN": {"on_each_member's_sign": {"agree": 2, "disagree": 0}, "on_each_pair's_order": {"agree": 1, "disagree": 0}, "mean_difference": -0.175, "mean_absolute_difference_as_percent_of_the_mean_size": 4.3, "mean_absolute_difference_in_changes_between_members_as_percent_of_their_mean_size": 7.5}, "PBEsol against r²SCAN": {"on_each_member's_sign": {"agree": 2, "disagree": 0}, "on_each_pair's_order": {"agree": 1, "disagree": 0}, "mean_difference": -0.08, "mean_absolute_difference_as_percent_of_the_mean_size": 6.9, "mean_absolute_difference_in_changes_between_members_as_percent_of_their_mean_size": 16.9}}}, {"quantity": "the fall in the conductivity, as a mean over directions, at 300 K with 1e20 defects per cm³, in per cent", "methods_and_checks": ["Each value is from VASP's force constants in that method, our T-matrix for one defect, and phono3py's Boltzmann equation, with our own sum over the three lowest branches. HSE06 and PBEsol take part of their force constants from r²SCAN, so the three aren't independent. Scattering by free carriers is left out, and for dopants that give them the measured added resistivity is typically four times r²SCAN's. For other impurities r²SCAN's is typically off by a factor of 1.6, either way. Both missed our pass mark of 1.5. Defects nearly always lower the conductivity, so the tally of signs says little here."], "members": [{"member": "a charge of +2", "r²SCAN": 36.2, "HSE06": 35.5, "PBEsol": 36.5}, {"member": "a charge of +1", "r²SCAN": 57.5, "HSE06": 56.0, "PBEsol": 54.2}], "agreement": {"margin": 1.0, "all methods": {"on_each_member's_sign": {"agree": 2, "disagree": 0}, "on_each_pair's_order": {"agree": 1, "disagree": 0}}, "HSE06 against r²SCAN": {"on_each_member's_sign": {"agree": 2, "disagree": 0}, "on_each_pair's_order": {"agree": 1, "disagree": 0}, "mean_difference": -1.1, "mean_absolute_difference_as_percent_of_the_mean_size": 2.3, "mean_absolute_difference_in_changes_between_members_as_percent_of_their_mean_size": 3.8}, "PBEsol against r²SCAN": {"on_each_member's_sign": {"agree": 2, "disagree": 0}, "on_each_pair's_order": {"agree": 1, "disagree": 0}, "mean_difference": -1.5, "mean_absolute_difference_as_percent_of_the_mean_size": 3.8, "mean_absolute_difference_in_changes_between_members_as_percent_of_their_mean_size": 16.9}}}, {"quantity": "the guest's mean stiffness against being moved alone, as a change in per cent from that of the atom that it replaces", "methods_and_checks": ["Each value is from VASP's force constants in that method, our T-matrix for one defect, and phono3py's Boltzmann equation, with our own sum over the three lowest branches. HSE06 and PBEsol take part of their force constants from r²SCAN, so the three aren't independent. Scattering by free carriers is left out, and for dopants that give them the measured added resistivity is typically four times r²SCAN's. For other impurities r²SCAN's is typically off by a factor of 1.6, either way. Both missed our pass mark of 1.5."], "members": [{"member": "a charge of +2", "r²SCAN": 81.0, "HSE06": 88.0, "PBEsol": 85.0}, {"member": "a charge of +1", "r²SCAN": 16.0, "HSE06": 18.0, "PBEsol": 20.0}], "agreement": {"margin": 2.0, "all methods": {"on_each_member's_sign": {"agree": 2, "disagree": 0}, "on_each_pair's_order": {"agree": 1, "disagree": 0}}, "HSE06 against r²SCAN": {"on_each_member's_sign": {"agree": 2, "disagree": 0}, "on_each_pair's_order": {"agree": 1, "disagree": 0}, "mean_difference": 4.5, "mean_absolute_difference_as_percent_of_the_mean_size": 9.3, "mean_absolute_difference_in_changes_between_members_as_percent_of_their_mean_size": 7.7}, "PBEsol against r²SCAN": {"on_each_member's_sign": {"agree": 2, "disagree": 0}, "on_each_pair's_order": {"agree": 1, "disagree": 0}, "mean_difference": 4.0, "mean_absolute_difference_as_percent_of_the_mean_size": 8.2, "mean_absolute_difference_in_changes_between_members_as_percent_of_their_mean_size": 0.0}}}]}